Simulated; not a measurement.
{"formula": "Mg2Rh5ZnP2", "space_group": "P4/mbm", "property": "plasma frequency and Fermi velocity", "method": {"name": "r²SCAN", "program": "The DFT code and BoltzTraP2 26.3.1", "known_error": "In our tests on 28 metals, its plasma frequencies missed the measured ones by 13% in the median and were mostly too high, most of all in the magnets Fe and FeSn, at 1.7 and 2.6 times the measured."}, "notes": ["BoltzTraP2 interpolated the bands from 3267 irreducible k-points. The sums over the Fermi surface are at 300 K, without spin–orbit coupling. The plasma frequency is Drude's, unscreened. All electrons are taken to have one mean free path λ, which isn't calculated. Correlations that make electrons heavier are left out."], "values": {"plasma_frequency_eV": 3.32, "rms_fermi_velocity_1e5_m_per_s": 4.79, "resistivity_times_mean_free_path_1e-16_ohm_m2": 23.4, "lowest_plasma_frequency_eV": 2.09, "highest_plasma_frequency_eV": 4.94, "resistivity_times_mean_free_path_along_best_axis_1e-16_ohm_m2": 11.6, "resistivity_times_mean_free_path_along_worst_axis_1e-16_ohm_m2": 48.0}, "structure": {"cell": {"a": 9.349, "c": 3.274}, "sites": [["Mg", "4g", 0.1714, 0.6714, 0], ["Rh", "2c", 0, 0.5, 0.5], ["Rh", "8j", 0.0734, 0.2094, 0.5], ["Zn", "2a", 0, 0, 0], ["P", "4g", 0.3695, 0.8695, 0]], "relaxed_in": "r²SCAN", "starting_structure": "a calculated one from the Alexandria database"}, "ground_state": {"method": "r²SCAN", "program": "dft", "energy_above_hull_meV_per_atom": 0, "magnetic_order": "none"}, "notes_on_the_results": {"notes": ["The plasma frequency is 2.09 eV in the ab plane and 4.94 along c, with a root mean square of 3.32. On their own k-mesh, these sums have 0.26 states per eV and atom at the Fermi level.", "The resistivity times λ is 48.0 × 10⁻¹⁶ Ω m² in the ab plane and 11.6 along c, with a harmonic mean of 23.4."]}, "run_times": {"this_property": ["r²SCAN single point with band energies, 16 runs (20 atoms, 144 k-points): from 18 s (bands at 320 k-points) to 96 s (bands at 653 k-points) on 16 vCPUs, summing to 14 min.", "BoltzTraP2, band interpolation and Boltzmann transport, 5 runs (20 atoms): from 3 s (10 bands, 40 irreducible k-points) to 18 s (12 bands, 1,252 irreducible k-points) on 4 vCPUs (AMD EPYC), summing to 36 s.", "BoltzTraP2, band interpolation and Boltzmann transport (20 atoms, 12 bands, 3,267 irreducible k-points): 75 s on 32 vCPUs (Intel Xeon).", "Together these used 4.5 vCPU-hours."]}}